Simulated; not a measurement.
{"formula": "Na3BiO3", "space_group": "I-43m", "property": "orbital make-up of the electronic states", "method": {"name": "r²SCAN, with Löwdin's projections of the states", "program": "our DFT code", "known_error": "In our tests on 61 crystals, our DFT code and VASP agreed within 0.05 eV on a centre and 1 point on a share nine times in ten, but another choice of orbitals often changes a share by 10 to 60% of itself, and typically moves a centre by 0.1 eV, or by 0.3 for an early metal's d and 0.7 for a metal's p."}, "notes": ["Our DFT code projects the states on free atoms' orbitals, made orthogonal by Löwdin's method, and our own script averages over energy, so counts and shares are approximate.", "A shell's centre is the mean energy of the middle 80% of its filled states, over all its element's atoms, and its marks are the means around their 10% and 90% points. Its count includes its share of the bonds, so a formally empty shell has one too.", "What a shell has below the lowest energy that is counted, as in the 2s bands of N, O and F, is left out, so its count can be short.", "Energies are from the valence-band top, and states are counted down to −12 eV, or −17 for Bi 6s. A shell may have gaps between its marks, so its centre is a mean and needn't be a level. Weight in a distant band can pull a mark far out, and the centre too.", "The shares of the highest filled and the lowest empty state are means over any states that are degenerate with them. Those within 0.3 eV can differ, since a flatter band nearby can outweigh that state.", "The rest of the states lies in shells that aren't named, such as most elements' outer s, or in no orbital, as between the atoms. Most metals' empty p shells aren't projected on, so their neighbours' counts and shares take in part of that weight.", "These states are calculated without spin–orbit coupling, which would split Bi 6p.", "The remaining notes are on the crystal's structure and ground state.", "With spin–orbit coupling a gap in r²SCAN is usually too narrow, so it needn't be nearer the real one than the gap without."], "caution": "The crystal's structure or ground state is in some doubt; see the notes after the results.", "values": {"filled_shells": {"Bi 6s": {"electrons_per_atom": 1.4, "centre_eV": -8.15, "lower_mark_eV": -9.0, "upper_mark_eV": -2.5}, "Bi 6p": {"electrons_per_atom": 1.8, "centre_eV": -2.64, "lower_mark_eV": -3.8, "upper_mark_eV": -0.9}, "O 2p": {"electrons_per_atom": 5.2, "centre_eV": -1.36, "lower_mark_eV": -3.0, "upper_mark_eV": -0.4}}, "shares_within_0.3_eV_of_the_valence_band_top_percent": {"O 2p": 77, "Bi 6s": 9, "Bi 6p": 8, "the rest": 6}, "shares_within_0.3_eV_of_the_conduction_band_bottom_percent": {"Bi 6p": 41, "O 2p": 27, "Bi 6s": 4, "the rest": 29}, "shares_of_the_highest_filled_state_percent": {"O 2p": 78, "Bi 6s": 10, "Bi 6p": 9, "the rest": 4}, "shares_of_the_lowest_empty_state_percent": {"Bi 6p": 48, "O 2p": 26, "Bi 6s": 5, "the rest": 22}}, "structure": {"cell": {"a": 9.606}, "sites": [["Na", "24g", 0.1229, 0.1229, 0.4021], ["Bi", "8c", 0.3575, 0.3575, 0.3575], ["O", "24g", 0.1289, 0.1289, 0.6436]], "relaxed_in": "r²SCAN", "starting_structure": "a calculated one from the Materials Project"}, "ground_state": {"method": "r²SCAN", "program": "our DFT code", "energy_above_hull_meV_per_atom": 0, "magnetic_order": "none"}, "notes_on_the_results": {"notes": ["The remaining notes are on the crystal's structure and ground state.", "Learned potentials relaxed some other structures of this formula and put them higher, and DFT didn't calculate them, so one may still be lower.", "Without spin–orbit coupling, a wide gap in r²SCAN of an oxide of Bi is typically within about 10% of the measured edge of absorption."]}, "run_times": {"this_property": ["Our DFT code, r²SCAN single point with density of states (28 atoms, 4×4×4 k-mesh, 8×8×8 k-mesh for the density of states): 39 s on 16 vCPUs (AMD EPYC)."]}}